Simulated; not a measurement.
{"formula": "Hf2ZnSb", "space_group": "P2_1/m", "property": "optical response and colour of a metal", "method": {"name": "r²SCAN", "program": "dft", "known_error": "In our tests on 21 metals, its reflectance near 633 nm missed the measured one by 4 percentage points in the median, but by 19 to 28 in copper, TiN and AuAl₂, and in an earlier test by 38 in VN."}, "notes": ["The spectrum is that of independent particles, without local fields or spin–orbit coupling. The free electrons' damping isn't calculated, but taken as 0.1 eV. The transitions between bands are smeared by 0.1 eV, and their lifetimes, which would smooth peaks and dips, are left out.", "A reflectance is a flat surface's at normal incidence, and the colour is that of its mirror reflection in daylight. They and ε are means over polarisations. The film is free-standing and has that mean ε, and the sunlight is AM1.5G. The sphere is far smaller than the wavelength, and a value for a range is a mean over photon energy.", "The lowest plasmon is taken as the first energy at which ε₁ rises through zero with an ε₂ under 2, or under 5 if that zero is sharp. The strongest peak of energy loss can lie far higher. Over 8 eV ε₁ often grazes zero, so the plasmon can be many eV wide, and another zero could have counted. Its energy hasn't been tested against measurement."], "values": {"unscreened_plasma_energy_of_free_electrons_eV": 3.72, "least_unscreened_plasma_energy_over_polarisations_eV": 2.85, "polarisation_of_plasmon_and_onset": "in the direction in which the crystal conducts best", "lowest_plasmon_eV": 17.25, "interband_onset_eV": null, "reflectance_percent": {"450 nm": 45, "550 nm": 45, "633 nm": 46, "650 nm": 46}, "permittivity_at_633_nm": {"ε1": 5.8, "ε2": 16}, "interband_ε2": {"0.5 eV": 30, "0.75 eV": 24, "1 eV": 20, "1.25 eV": 20, "1.5 eV": 19, "2 eV": 15, "3 eV": 14, "5 eV": 11}, "colour_CIELAB": {"L*": 73, "a*": 0, "b*": 0, "C*": 0}, "sunlight_absorbed_by_an_opaque_piece_percent": 50, "daylight_through_a_10_nm_film_percent": 28, "width_of_hyperbolic_range_eV": 0.0, "absorption_of_a_small_sphere_in_water_um2_per_um3": {"400 to 700 nm": 13, "700 to 1350 nm": 6.2}, "mean_interband_ε2_from_800_to_2500_nm": 22}, "structure": {"cell": {"a": 5.612, "b": 3.924, "c": 7.767, "beta": 110.77}, "sites": [["Hf", "2e", 0.1862, 0.25, 0.4326], ["Hf", "2e", 0.2123, 0.25, 0.918], ["Zn", "2e", 0.678, 0.25, 0.2928], ["Sb", "2e", 0.6632, 0.25, 0.7864]], "relaxed_in": "r²SCAN", "starting_structure": "a calculated one from the Alexandria database"}, "ground_state": {"method": "r²SCAN", "program": "dft", "energy_above_hull_meV_per_atom": 79, "magnetic_order": "none"}, "notes_on_the_results": {"notes": ["The free electrons' plasma energy is 3.72 eV (4.6 along b, 3.5 perpendicular to the bc plane and 2.8 along c). The plasmon is given for light polarised in the direction in which the crystal conducts best. That polarisation's ε₁ first rises through zero at 1.16 eV, but with an ε₂ of 13 that is too damped to count as a plasmon. The lowest zero that is sharp, or has little loss, is the plasmon at 17.25 eV.", "For light polarised in the direction in which the crystal conducts best, the ε₂ of the transitions between bands is already over 1 at 0.3 eV, the lowest energy that is looked at, so no onset is given. A clear window, in which it stays under 1 just above the plasmon, is looked for only where the plasmon lies under 5 eV.", "At 633 nm, depending on the polarisation, the reflectance runs from 42 to 47%, a contrast of 5 points.", "The absorption of a small sphere of it in water has no strong, clear peak between 0.5 and 5 eV, but rises to 45 μm² per μm³ by 5 eV. The sphere's plasmon needs ε₁ near −3.5 and a small ε₂.", "From 4.09 eV to 5.90 eV, ε₁ is negative for one polarisation and positive for another, and that is the widest of several such stretches. But to count as hyperbolic it has to be larger in size than ε₂ in both, and no such range is 0.05 eV wide. Within that stretch it comes nearest at 4.68 eV, where ε is −1.7 + 10i at 5° from c and 2.9 + 10i nearly perpendicular to the bc plane."]}, "run_times": {"this_property": ["r²SCAN single point with independent-particle optics (8 atoms, 378 k-points, 147 bands, k·p interpolation between the k-points): 2.5 min on 4 vCPUs (Intel Xeon)."]}}